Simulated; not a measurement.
{"formula": "YMnCoGe2", "space_group": "I-4m2", "property": "Bader charges", "method": {"name": "r²SCAN, with Bader's analysis of the density", "program": "our DFT code", "known_error": "In our tests on over 100 crystals, our DFT code's and VASP's mean charges of an element differed by 0.01 e in the median, and by about 0.3 e at most, in perchlorates, where our DFT code's match a calculation with all the electrons."}, "notes": ["A Bader charge is not an oxidation state: in a salt it's usually smaller, and in an alloy it also counts how the atoms share the space.", "Our own script averages the atoms' charges, and gives any maximum of the density on a bond between two like atoms of a non-metal or metalloid to those atoms.", "Electrons between the atoms, as in an electride, count as an atom's unless the density has a maximum there.", "The remaining notes are on the crystal's structure and ground state.", "r²SCAN puts the magnetic metals Cr, Fe and Co too low in energy beside many of their compounds, so one that has been made can seem unstable, most of all where that element is among its competing phases.", "r²SCAN can give a metal moments that are too large, or that the real one lacks, and can choose the wrong order."], "values": {"mean_charges_e": {"Y": 1.69, "Mn": 0.45, "Co": -0.25, "Ge": -0.95}, "mean_basin_volumes_Å3": {"Y": 15.5, "Mn": 13.0, "Co": 14.7, "Ge": 20.4}}, "structure": {"cell": {"a": 3.995, "c": 10.511}, "sites": [["Y", "2a", 0, 0, 0], ["Mn", "2c", 0, 0.5, 0.25], ["Co", "2d", 0, 0.5, 0.75], ["Ge", "4e", 0, 0, 0.3799]], "relaxed_in": "r²SCAN", "starting_structure": "a calculated one from the Alexandria database"}, "ground_state": {"method": "r²SCAN", "program": "our DFT code", "energy_above_hull_meV_per_atom": 12, "magnetic_order": "antiferromagnetic"}, "run_times": {"this_property": ["Our DFT code, r²SCAN single point with Bader charges (10 atoms, 588 k-points, spin-polarised): 26 s on 16 vCPUs (AMD EPYC)."]}}